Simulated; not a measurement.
{"formula": "MnPtZnGa", "space_group": "I-4m2", "property": "plasma frequency and Fermi velocity", "method": {"name": "r²SCAN", "program": "The DFT code and BoltzTraP2 26.3.1", "known_error": "In our tests on 28 metals, its plasma frequencies missed the measured ones by 13% in the median and were mostly too high, most of all in the magnets Fe and FeSn, at 1.7 and 2.6 times the measured."}, "notes": ["BoltzTraP2 interpolated the bands from 440 irreducible k-points. The sums over the Fermi surface are at 300 K, without spin–orbit coupling. The plasma frequency is Drude's, unscreened. All electrons are taken to have one mean free path λ, which isn't calculated. Correlations that make electrons heavier are left out.", "These are the figures of the magnetic order that is given, and can change much with that order.", "The remaining notes are on the crystal's structure and ground state.", "r²SCAN can give a metal moments that are too large, or that the real one lacks, and can choose the wrong order."], "caution": "The crystal's structure or ground state is in some doubt; see the notes after the results.", "values": {"plasma_frequency_eV": 3.5, "rms_fermi_velocity_1e5_m_per_s": 4.93, "resistivity_times_mean_free_path_1e-16_ohm_m2": 22.3, "lowest_plasma_frequency_eV": 3.07, "highest_plasma_frequency_eV": 3.7, "resistivity_times_mean_free_path_along_best_axis_1e-16_ohm_m2": 20.4, "resistivity_times_mean_free_path_along_worst_axis_1e-16_ohm_m2": 27.3}, "structure": {"cell": {"a": 3.977, "c": 7.259}, "sites": [["Mn", "2a", 0, 0, 0], ["Pt", "2b", 0, 0, 0.5], ["Zn", "2c", 0, 0.5, 0.25], ["Ga", "2d", 0, 0.5, 0.75]], "relaxed_in": "r²SCAN", "starting_structure": "a calculated one from the Open Quantum Materials Database"}, "ground_state": {"method": "r²SCAN", "program": "dft", "energy_above_hull_meV_per_atom": 54, "magnetic_order": "antiferromagnetic"}, "notes_on_the_results": {"notes": ["The plasma frequency is 3.70 eV in the ab plane and 3.07 along c, with a root mean square of 3.50. On their own k-mesh, these sums have 0.28 states per eV and atom at the Fermi level.", "The resistivity times λ is 20.4 × 10⁻¹⁶ Ω m² in the ab plane and 27.3 along c, with a harmonic mean of 22.3.", "The remaining notes are on the crystal's structure and ground state.", "The crystal's relaxation began in space group F-43m with 4 atoms in the primitive cell, and didn't keep that symmetry.", "Against the structure on which the magnetic orders were first compared, the lowest one's relaxation strains the crystal by up to 16.9%."]}, "run_times": {"this_property": ["r²SCAN single point with band energies, 5 runs (8 atoms, 2,048 k-points, spin-polarised): from 24 s (bands at 440 k-points) to 70 s (bands at 320 k-points) on 16 vCPUs, summing to 3.5 min.", "BoltzTraP2, band interpolation and Boltzmann transport, 3 runs (8 atoms, 12 bands): from 10 s (75 irreducible k-points) to 14 s (440 irreducible k-points) on 4 vCPUs (AMD EPYC), summing to 38 s.", "Together these used 58 vCPU-minutes."]}}